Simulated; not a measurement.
{"film": "amorphous In–Ga oxide (In:Ga = 1:2)", "defect": "an oxygen vacancy", "method": "Plane-wave PAW DFT in VASP 6.6.1, with the potentials In_d, Ga_d_GW, Zn, O and H, at 450 eV, in a periodic amorphous cell of about 72 metal atoms, made self-consistent at the one k-point (¼, ¼, ¼). Each run begins with a rough one in PBEsol, which in a charged cell gives a BRMIX warning, as it starts from neutral atoms. Every run is a single point at a structure that r²SCAN relaxed in our DFT code, in a cell that a learned potential had quenched. A defect's structure is a minimum from a search about one site. It needn't be the lowest there, nor its charge the stable one. The cell has one defect for about 100 O, and a uniform background cancels any charge. Its O are matched to the perfect film's by the least movement, which also names any vacant site, and a distance from the defect is from the nearest of that site and its H. r²SCAN and LAK are meta-GGAs, and HSE06 is a screened hybrid. A hyperfine coupling, as ESR or ENDOR sees it, is between the cell's one unpaired electron and a nucleus, with the atoms at rest, scalar relativity and no spin–orbit coupling. It has an isotropic (Fermi contact) part and a dipolar one, and its principal values include both. The core's polarisation is included for O, and left out for the metals. The nuclear g-factors are 5.586 for ¹H, −0.758 for ¹⁷O, 1.231 for ¹¹⁵In, 1.344 for ⁶⁹Ga and 0.350 for ⁶⁷Zn, from PySCF's table. An atom's spin is that within its own sphere, so the atoms' spins add up to less than one, and H's small sphere holds only about 37% of a neutral H atom's. The spread is the share of the atoms over which the spin lies, by the participation ratio of their spins' sizes. The pattern's standard deviation is that in field of all the ESR lines together, resolved splittings included, from the couplings of all the cell's In, Ga and H, taken as those isotopes, over all directions, at a g of 2 and in a much greater field. It isn't one line's width, and where one nucleus gives most of it, ESR may see separate lines. In, Ga and Zn count as bonded to O within 2.65, 2.35 and 2.5 Å, and to H within 2.45, 2.2 and 2.25, and H to O within 1.3.", "film's_making": "The film is modelled by 8 cubic, periodic and stoichiometric cells of 180 atoms, with no surface and no hydrogen of their own. A learned potential cooled each from a melt, at 10 K/ps from 1,900 to 700 K, at no pressure. r²SCAN relaxed the cells to zero pressure, though a cube keeps a shear stress of about 1 GPa, and aged them: it put a vacancy (neutral, and +2) or a proton at each O, or a hydride beside each metal atom, relaxed, undid that and relaxed again, and kept any form that was over 0.04 eV lower with no O–O or metal–metal bond. A wider search can still find lower ones. A sputtered or ALD film isn't made so, and its structure may differ.", "known_errors": "Such a form is almost never the stable one, and many sites have none. Of about 2,100, 99% lay over the mean of the two neighbouring charges in HSE06, and a neutral H atom by 1.7 to 3.2 eV. In eight small radicals in r²SCAN, each element's largest principal values were on average within 3% of those of PySCF with all electrons. In another, whose spin lies in a p orbital of O, r²SCAN's isotropic part there was 50% too large, and HSE06's 4%. At a Zn with spin in its d shell, the core's term that is left out can exceed the isotropic coupling. In six defects' cells in r²SCAN, four k-points moved the largest isotropic coupling by at most 3%, though in three the gap closed, so a larger cell, which wasn't tried, might not hold the electron so. LAK's and HSE06's values are at r²SCAN's structure, and would differ at their own. No second code has repeated a film.", "lab_check": "Against the largest principal values at ten nuclei, of interstitial Zn in ZnSe, H in CaF₂, muonium in MgO and the radicals ZnH, GaO and InO, HSE06's median miss was 5%, with eight within 30%, which passes our bars of 15% and three quarters. r²SCAN's was 5%, and LAK's 6%. But the only Ga and In among them, in GaO and InO, were 46 and 68% too small in HSE06, 30 and 44% in r²SCAN, and 10 and 12% in LAK. We found no measured coupling of a vacancy, or in a film.", "series": "Hyperfine couplings: oxygen vacancies in amorphous In–Ga oxide (In:Ga = 1:2)", "cell": {"name": "cell 4, site 100", "atoms_with_no_defect": "In24 Ga48 O108", "side_Å": 13.1, "film's_density_g/cm³": 5.82}, "charge": "+1", "metals_about_the_vacant_site_in_the_perfect_film": "In2Ga", "atoms_within_4_Å_of_the_defect_or_described_below,_by_their_numbers_in_this_cell,_xyz_in_Å": "the vacant site: 0.00 0.00 0.00; Ga 38: 0.95 0.17 -1.65; In 13: 0.26 -1.94 0.78; O 145: 0.04 1.25 1.93; In 4: -1.78 1.54 1.22; O 137: -2.98 -0.15 0.86; O 102: 2.73 0.73 -1.44; O 84: 0.98 -1.16 -2.88; O 90: 0.29 1.24 -3.01; O 177: -1.88 -2.76 0.24; O 149: -2.08 -1.75 -2.01; O 158: 0.50 -3.30 -0.81; Ga 67: 1.53 2.24 2.19; O 98: 2.28 -2.32 1.27; O 140: -0.65 -2.28 2.60; Ga 28: -3.17 -1.44 -0.53; O 153: 1.92 2.93 0.54; O 164: -2.59 2.81 -0.22; Ga 39: 3.32 2.19 -0.37; Ga 65: -1.30 -3.42 -1.60; Ga 62: 0.63 -0.05 -4.49; In 14: 0.94 -5.36 -0.45", "electrons": "one more than O²⁻, OH⁻, H⁻ and H₂ need", "spin's_spread": {"r²SCAN": 0.043, "LAK": 0.046, "HSE06": 0.039}, "atom_with_the_most_spin_in_its_sphere": {"r²SCAN": "Ga 38", "LAK": "Ga 38", "HSE06": "Ga 38"}, "nuclei,_which_are_any_H_and_the_atoms_with_the_most_spin_or_contact_density": [{"nucleus": "⁶⁹Ga of atom 38", "neighbours": "O at 1.81, 1.85 and 1.89 Å; nearest metal Ga at 2.86 Å", "from_the_defect_Å": 1.91, "in_the_perfect_film": "O at 1.83, 1.83, 1.86 and 1.92 Å; nearest metal Ga at 2.88 Å", "moved_from_there_Å": 0.17, "spin_in_s,_p_and_d": {"r²SCAN": "0.067 0.094 0.004", "LAK": "0.066 0.088 0.004", "HSE06": "0.066 0.094 0.006"}, "isotropic_coupling_MHz": {"r²SCAN": 1261, "LAK": 1263, "HSE06": 1228}, "principal_values_MHz": {"r²SCAN": [1201, 1202, 1381], "LAK": [1200, 1201, 1388], "HSE06": [1166, 1168, 1350]}}, {"nucleus": "¹¹⁵In of atom 13", "neighbours": "O at 2.07, 2.11, 2.12 and 2.35 Å; nearest metal Ga at 3.20 Å", "from_the_defect_Å": 2.1, "in_the_perfect_film": "O at 2.07, 2.09, 2.10, 2.15 and 2.39 Å; nearest metal Ga at 3.22 Å", "moved_from_there_Å": 0.03, "spin_in_s,_p_and_d": {"r²SCAN": "0.049 0.055 0.007", "LAK": "0.051 0.059 0.006", "HSE06": "0.056 0.056 0.007"}, "isotropic_coupling_MHz": {"r²SCAN": 1446, "LAK": 1363, "HSE06": 1545}, "principal_values_MHz": {"r²SCAN": [1386, 1389, 1564], "LAK": [1300, 1303, 1486], "HSE06": [1480, 1483, 1672]}}, {"nucleus": "¹⁷O of atom 84", "neighbours_(and_how_many_O_each_metal_has)": "Ga at 1.81 Å (3 O), Ga at 1.98 Å (6 O), In at 2.02 Å (6 O)", "from_the_defect_Å": 3.26, "in_the_perfect_film": "Ga at 1.83 Å (4 O), Ga at 1.98 Å (6 O), In at 2.03 Å (6 O)", "moved_from_there_Å": 0.08, "spin_in_s,_p_and_d": {"r²SCAN": "0.003 0.059 0.000", "LAK": "0.003 0.060 0.000", "HSE06": "0.003 0.056 0.000"}, "isotropic_coupling_MHz": {"r²SCAN": -23.7, "LAK": -26.1, "HSE06": -22.3}, "principal_values_MHz": {"r²SCAN": [-11.5, -12.0, -47.4], "LAK": [-14.3, -14.7, -49.1], "HSE06": [-10.6, -11.1, -45.2]}}, {"nucleus": "¹⁷O of atom 145", "neighbours_(and_how_many_O_each_metal_has)": "Ga at 1.81 Å (4 O), In at 1.98 Å (4 O)", "from_the_defect_Å": 2.3, "in_the_perfect_film": "Ga at 1.77 Å (4 O), In at 2.01 Å (5 O)", "moved_from_there_Å": 0.99, "spin_in_s,_p_and_d": {"r²SCAN": "0.003 0.038 0.000", "LAK": "0.004 0.044 0.000", "HSE06": "0.003 0.031 0.000"}, "isotropic_coupling_MHz": {"r²SCAN": -26.4, "LAK": -30.3, "HSE06": -24.4}, "principal_values_MHz": {"r²SCAN": [-18.8, -19.1, -41.3], "LAK": [-21.8, -22.7, -46.3], "HSE06": [-17.9, -18.1, -37.2]}}, {"nucleus": "¹¹⁵In of atom 14", "neighbours": "O at 2.05, 2.13, 2.14, 2.21, 2.34 and 2.41 Å; nearest metal In at 3.09 Å", "from_the_defect_Å": 5.46, "in_the_perfect_film": "O at 2.06, 2.13, 2.13, 2.22, 2.32 and 2.43 Å; nearest metal In at 3.07 Å", "moved_from_there_Å": 0.04, "spin_in_s,_p_and_d": {"r²SCAN": "0.001 0.001 0.001", "LAK": "0.001 0.001 0.001", "HSE06": "0.001 0.001 0.001"}, "isotropic_coupling_MHz": {"r²SCAN": 26.1, "LAK": 23.2, "HSE06": 24.3}, "principal_values_MHz": {"r²SCAN": [24.5, 24.9, 28.9], "LAK": [21.5, 21.9, 26.1], "HSE06": [22.8, 23.0, 27.2]}}, {"nucleus": "⁶⁹Ga of atom 62", "neighbours": "O at 1.92, 1.96, 1.98, 2.00, 2.00 and 2.05 Å; nearest metal Ga at 2.86 Å", "from_the_defect_Å": 4.53, "in_the_perfect_film": "O at 1.95, 1.96, 1.98, 1.98, 2.00 and 2.05 Å; nearest metal Ga at 2.87 Å", "moved_from_there_Å": 0.02, "spin_in_s,_p_and_d": {"r²SCAN": "0.002 0.000 0.000", "LAK": "0.001 0.000 0.000", "HSE06": "0.002 0.000 0.000"}, "isotropic_coupling_MHz": {"r²SCAN": 29.8, "LAK": 26.4, "HSE06": 27.8}, "principal_values_MHz": {"r²SCAN": [28.9, 29.0, 31.6], "LAK": [25.4, 25.6, 28.1], "HSE06": [26.8, 26.9, 29.6]}}], "ESR_pattern's_standard_deviation_mT": {"whole": {"r²SCAN": 157.1, "LAK": 149.1, "HSE06": 166.3}, "without_the_nucleus_that_adds_most": {"r²SCAN": 50.7, "LAK": 50.8, "HSE06": 49.3}}, "run_times": ["r²SCAN single point with spin, and hyperfine couplings, in VASP (179 atoms): 1,769 s on 16 vCPUs (Intel Xeon).", "LAK single point with spin, and hyperfine couplings, in VASP (179 atoms): 2,096 s on 16 vCPUs (Intel Xeon).", "HSE06 single point with spin, and hyperfine couplings, in VASP (179 atoms): 5,535 s on 32 vCPUs (AMD EPYC)."]}